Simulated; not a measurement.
{"formula": "BiTeI", "space_group": "P2_1/m", "property": "point defect", "of": {"defect": "Te on I's site"}, "method": {"name": "HSE06 supercell at one k-point, with the atoms held where r²SCAN+rVV10 left them after a search in PBEsol, and corrected for its size", "program": "VASP 6.6.1, with our DFT code for the band gap and the permittivities, and pydefect 0.10.1 for the correction", "known_error": "This sort of defect wasn't checked systematically, but donors' levels deeper than 0.1 eV were 0.3 eV from measured ones on average, and anion vacancies' 0.5 eV; it binds localised holes less deeply than our study in r²SCAN, by up to 2 eV in the widest gaps."}, "notes": ["Charges from +1 to −1 were calculated, in a supercell of 48 atoms whose images lie 13.5 Å apart. There, at one mean-value k-point, away from Γ, VASP relaxed ten defect structures with PBEsol, and then, with r²SCAN+rVV10, the best at each charge that the defect held. A relaxation stops, often at its first step in the second functional, once it is predicted to gain under 4 meV more in the first or 8 meV in the second, and that gain is counted. One that runs out of steps may have up to 50 meV left. The size correction (after Kumagai and Oba) uses a static permittivity of 8 to 36 by axis.", "Only the nearest neighbours are listed, so longer bonds may be left out.", "The remaining notes are on the crystal's structure and ground state.", "Without spin–orbit coupling, the gap in r²SCAN+rVV10 of a compound of Pb, Bi or Po can be far wider than the real one, as it is in PbTe and Bi₂Te₃.", "With spin–orbit coupling a gap in r²SCAN+rVV10 is usually too narrow, so it needn't be nearer the real one than the gap without."], "structure": {"cell": {"a": 6.97, "b": 4.36, "c": 7.677, "beta": 90.81}, "sites": [["Bi", "2e", 0.0129, 0.25, 0.2288], ["Te", "2e", 0.7359, 0.25, 0.9208], ["I", "2e", 0.273, 0.25, 0.5887]], "relaxed_in": "r²SCAN+rVV10", "starting_structure": "a calculated one from the Alexandria database"}, "values": {"host_band_gap_eV": 1.73, "stable_charges": [0, -1], "further_charges_may_be_stable": true, "transition_levels": [{"charges": "0/-1", "above_valence_band_eV": 0.17, "below_conduction_band_eV": 1.56}]}, "ground_state": {"method": "r²SCAN+rVV10", "program": "our DFT code", "energy_above_hull_meV_per_atom": 10, "magnetic_order": "none"}, "notes_on_the_results": {"notes": ["VASP then ran HSE06 on two of the defect's structures and on the perfect cell, with the atoms held. Those are the states that were stable in r²SCAN or might become so, and the hybrid hasn't tested any other charge. The valence-band top is the perfect cell's highest level, moved by r²SCAN's step from its k-point to the true top, and the gap of 1.7 eV is HSE06's by our DFT code. These values leave out spin–orbit coupling, which narrows the ground state's gap by 1.02 eV.", "As the Fermi level rises through the gap, the defect's charge goes from 0 to −1. (0/−1) lies 0.17 eV above the valence-band top and 1.56 eV below the conduction-band bottom. No positive state was found to be stable in the gap (but no starting structure put a second hole into the first one's distortion).", "Counting from the valence-band top, the study from r²SCAN+rVV10's energies, in the same gap, has (0/−1) at 0.23 eV. That study's energy at a charge of 0 isn't plain r²SCAN's, whose self-interaction tends to spread a carrier. The trapped hole's energy is taken from its orbital, as calculated in the same structure without that carrier.", "At a charge of −1, it has 3 Bi at 3.09 Å, where I had 3 Bi at 3.28 Å. At a charge of 0, with one unpaired electron and 58% of the atoms' spin on two Te, it has 3 Bi at 3.05 to 3.16 Å, where I had 3 Bi at 3.28 Å.", "The remaining notes are on the crystal's structure and ground state.", "The crystal lies 10 meV per atom above another structure of this formula, one from the Materials Project in space group P3m1."]}, "run_times": {"this_property": ["Our DFT code, r²SCAN single point, 2 runs (6 atoms): 10 s (48 k-points) and 14 s (168 k-points) on 4 vCPUs (Intel Xeon).", "Our DFT code, r²SCAN single point with band energies, 4 runs (6 atoms): from 11 s (105 k-points, bands at 4 k-points) to 26 s (48 k-points, bands at 95 k-points) on 4 vCPUs (Intel Xeon), summing to 65 s.", "Our DFT code, HSE06 single point with band energies (6 atoms, 48 k-points, bands at 5 k-points): 60 s on 16 vCPUs (AMD EPYC).", "Our DFT code, r²SCAN DFPT Γ-point phonons, permittivity and Born charges with their ground state (6 atoms, 72 k-points, 270-point k-mesh for the density and further k-points of its own for the field's response): 55 s on 16 vCPUs (AMD EPYC).", "pydefect, finite-size charge corrections, 13 runs: 2 to 5 s each on 4 vCPUs, summing to 51 s.", "Its runs, timed or not, include those on the perfect crystal, and the semilocal search for the defect's structures."]}}